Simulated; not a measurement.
{"formula": "CsK2Au3P2", "space_group": "R-3m", "property": "spin–orbit splittings at the band edges", "method": {"name": "r²SCAN with spin–orbit coupling", "program": "dft", "known_error": "In our tests on 11 semiconductors with no atom heavier than tellurium, r²SCAN's split-off energies were typically 5% under the measured ones (in Carrier and Wei, arXiv:cond-mat/0403409), while its gaps are usually too narrow, and its spin splittings have had only one test against measurement (Sakano et al., arXiv:1205.3005)."}, "notes": ["The bands, and so the gap, were made self-consistent with spin–orbit coupling, with no atom moved.", "The crystal has an inversion, which with time reversal keeps every level twofold, so no band's spins are split.", "Coordinates of k are in the reciprocal axes of the conventional cell.", "The remaining notes are on the crystal's structure and ground state.", "The gap in r²SCAN+rVV10 is typically 20 to 30% too narrow, by our tests.", "With spin–orbit coupling a gap in r²SCAN+rVV10 is usually too narrow, so it needn't be nearer the real one than the gap without."], "structure": {"cell": {"a": 6.13, "c": 20.006}, "sites": [["Cs", "3a", 0, 0, 0], ["K", "6c", 0, 0, 0.4127], ["Au", "9d", 0.5, 0, 0.5], ["P", "6c", 0, 0, 0.2481]], "relaxed_in": "r²SCAN+rVV10", "starting_structure": "a calculated one from the Open Quantum Materials Database"}, "values": {"r²SCAN_gap_without_the_coupling_eV": 1.35, "r²SCAN_gap_with_the_coupling_eV": 1.09, "valence_top_at": "zone-boundary point k = (0, 0, 1.5)", "conduction_bottom_at": "zone-boundary point k = (0, 0, 1.5)", "valence_spin_splitting_meV": 0, "valence_spin_splitting_coefficient_α_eV_Å": 0, "conduction_spin_splitting_meV": 0, "conduction_spin_splitting_coefficient_α_eV_Å": 0}, "ground_state": {"method": "r²SCAN+rVV10", "program": "dft", "energy_above_hull_meV_per_atom": 0, "magnetic_order": "none"}, "notes_on_the_results": {"notes": ["Without the coupling, neither edge is a threefold level that lies clear of the other bands, so no split-off energy is given."]}, "run_times": {"this_property": ["r²SCAN single point, 2 runs (8 atoms): 6 s (50 k-points) and 9 s (196 k-points) on 4 vCPUs (AMD EPYC).", "r²SCAN single point with band energies, 2 runs (8 atoms, 50 k-points): 10 s (bands at 36 k-points) and 11 s (bands at 48 k-points) on 4 vCPUs (AMD EPYC).", "r²SCAN+SOC single point with band energies (8 atoms, 50 k-points, with a search for the band edges over many further k-points): 8 s on 16 vCPUs (AMD EPYC).", "Together these used 4.5 vCPU-minutes."]}}